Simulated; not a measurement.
{"formula": "Ba3SrP2N6", "space_group": "P-3m1", "property": "refractive index and optical absorption", "method": {"name": "r²SCAN by independent particles, moved to HSE06's gap, without excitons, local fields, phonons or spin–orbit coupling", "program": "dft", "known_error": "In our tests on 54 crystals with direct gaps over 1.2 eV, it missed the refractive index measured below the gap by 3% on average, while Abbe numbers were about a quarter too high, and absorption near the edge was often only half the measured."}, "notes": ["Local fields, which are strong in a molecule or a molecular ion, would lower the index most along its bonds, and can halve the birefringence.", "The onsets share the error of HSE06's gap. In our tests on 150 semiconductors to which it gave 1 to 4 eV, HSE06 missed the measured gap by 0.3 eV on average, and was up to about 1 eV too narrow in ionic ones."], "structure": {"cell": {"a": 6.107, "c": 7.198}, "sites": [["Ba", "1a", 0, 0, 0], ["Ba", "2d", "1/3", "2/3", 0.2928], ["Sr", "1b", 0, 0, 0.5], ["P", "2d", "1/3", "2/3", 0.7387], ["N", "6i", 0.1842, 0.8158, 0.7308]], "relaxed_in": "r²SCAN", "starting_structure": "a calculated one from the Alexandria database"}, "values": {"refractive_index_at_long_wavelengths": 2.1, "electronic_permittivity": 4.4, "refractive_index_at_589_nm": 2.18, "refractive_index_at_589_nm_by_polarisation": {"across c": 2.24, "along c": 2.04}, "birefringence_at_long_wavelengths": 0.173, "birefringence_at_589_nm": 0.2, "abbe_number": null, "onset_of_direct_absorption_at_1_per_μm_eV": 3.35, "onset_above_band_gap_eV": 1.69, "onset_of_direct_absorption_at_10_per_μm_eV": 4.53, "direct_absorption_at_589_nm_per_μm": 0, "efficiency_of_an_ideal_solar_cell_0.5_μm_thick_by_direct_absorption_percent": 1.3}, "ground_state": {"method": "r²SCAN", "program": "dft", "energy_above_hull_meV_per_atom": 65, "magnetic_order": "none"}, "notes_on_the_results": {"notes": ["Every transition is moved up by 0.68 eV, which makes the least direct gap 1.66 eV, as in HSE06. That is also its band gap.", "The transition across r²SCAN's least direct gap, at Γ, is forbidden or nearly so: its Kane energy 2|p|²/m is under 0.01 eV. The first transition at that point whose mean Kane energy is 1 eV or more lies 3.03 eV higher.", "Direct absorption that is under 1 per μm, but can still matter in a thick piece, begins at the least direct gap of 1.66 eV.", "Some polarisation reaches 1 per μm at 3.24 eV, and at 3.66 eV all of them do, a spread of 0.42 eV. By axis, it is first reached at 3.24 eV across c and 3.66 eV along c.", "Up to 9 eV, the mean ε₂, smoothed, has a peak of 7.6 at 6.0 eV.", "The mean index rises by 0.0649 from 656 to 486 nm, for an Abbe number of 18.2, which doesn't count, since the crystal absorbs at or near those wavelengths.", "Sunlight (AM1.5G) offers 23.7 mA/cm² above the band gap of 1.66 eV, of which a film 500 nm thick on a mirror, with no reflection at its front, absorbs 1.1. With only the radiative loss of a perfect absorber with that gap, a film's efficiency would be 1.3%.", "The remaining notes are on the crystal's structure and ground state.", "At its size, the gap in r²SCAN is typically 20 to 40% too narrow, by our tests, and can be under half the real one."]}, "run_times": {"this_property": ["HSE06 single point (12 atoms, 100 k-points): 15 s on 16 vCPUs (AMD EPYC).", "r²SCAN single point with independent-particle optics, 2 runs (12 atoms, 144 k-points): 16 s (1 k-point for the optics, 38 empty bands) and 12 min (66 empty bands) on 4 vCPUs (AMD EPYC).", "Together these used 51 vCPU-minutes."]}}